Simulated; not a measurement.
{"series": "Wet etching of ZrF₃–OSi(OH)₃, with 3 further water molecules", "what_changes": "the etchant", "about": "These values are gathered from the members' own records, and the series may have further members that aren't given here. A pair of members is compared in the methods that have both. The methods disagree on it if two put it in opposite orders, each by more than any stated margin, and it's otherwise too close to tell if one is within that margin. Signs are counted likewise. A percentage is null where the mean size is within the margin. Agreement between methods doesn't show that they're right.", "quantities": [{"quantity": "the free-energy barrier at 25 °C, in kJ/mol, as the largest rise from the separate reactants, their complex or an intermediate", "methods_and_checks": ["Each cluster is a free molecule, whose name gives the bond that breaks after a dash, or as atoms 1 and 2 of its SMILES, and one step's rate isn't a film's etch rate. The functionals' values are def2-TZVPD single points by PySCF 2.15.1, in SMD water unless another continuum is named, on B3LYP-D4's structures, which a learned potential proposed, and with B3LYP-D4's vibrations. Any CCSD(T) is Psi4 1.11's DLPNO, with MP2's correction to the basis limit and ωB97M-V's solvation. The separate reactants are the cluster alone, and the etchant with its waters, each at 1 mol/L but for water, which is pure. Every method's barrier is along the path whose top is the lowest found by ωB97M-V, though it may start from a minimum beside that path, and every method's highest free energy is on that same path, which needn't be the lowest by the other methods. These calculations missed their check against measurements. ωB97M-V's barriers are 13 kJ/mol (17%) off on average for molecules in water, and order 49 of 53 clearly different pairs rightly, but its differences are about as far off as the measured ones are large. Against films' etch rates it's 27 kJ/mol (30%) off for Si, Ge and their compounds, and 44 (54%) too low for metals' oxides. It orders only 24 of 35 clear pairs of films rightly, and wrongly makes nitride faster than silica in dilute HF, and Ge slower than Si in H₂O₂.", "A metal starts with at most four neighbours here, fewer than it has in many solids, and so may react far more easily than its film. Its levels include its uptake of water, which is taken to be fast, so they aren't like for like with a nonmetal's. It can take up only the case's own few waters, which it shares with any second metal, so it may still have too few.", {"for": ["OH⁻", "H₃O⁺ (hydrolysis)"], "about": "Water's own path also runs in such a bath, so a barrier above water's doesn't mean that this etchant slows the step."}, {"for": ["HF with H₃O⁺", "HCl"], "about": "The etchant's parts start together, and the cost of bringing them together from a dilute bath is left out."}], "members": [{"member": "water", "note": "Hydrolysis.", "ωB97M-V": 52.9, "PBE0-D3(BJ)": 58.4, "r²SCAN-D4": 50.9, "LC-ωPBE-D3(BJ)": 56.6, "ωB97M-V in C-PCM": 64.6}, {"member": "OH⁻", "note": "Hydrolysis.", "ωB97M-V": 46.4, "PBE0-D3(BJ)": 40.0, "r²SCAN-D4": 41.5, "LC-ωPBE-D3(BJ)": 44.5, "ωB97M-V in C-PCM": 63.1}, {"member": "H₃O⁺ (hydrolysis)", "note": "Hydrolysis. Its record lists a doubt.", "ωB97M-V": 4.6, "PBE0-D3(BJ)": 26.0, "r²SCAN-D4": 13.4, "LC-ωPBE-D3(BJ)": 13.9, "ωB97M-V in C-PCM": 0.0}, {"member": "HF", "note": "Binding first.", "ωB97M-V": 31.1, "PBE0-D3(BJ)": 36.7, "r²SCAN-D4": 36.0, "LC-ωPBE-D3(BJ)": 33.7, "ωB97M-V in C-PCM": 24.5}, {"member": "F⁻", "note": "Binding first. Its record lists a doubt.", "ωB97M-V": 52.8, "PBE0-D3(BJ)": 43.1, "r²SCAN-D4": 46.8, "LC-ωPBE-D3(BJ)": 50.7, "ωB97M-V in C-PCM": 72.6}, {"member": "HF₂⁻", "note": "Binding first.", "ωB97M-V": 35.2, "PBE0-D3(BJ)": 45.3, "LC-ωPBE-D3(BJ)": 42.8, "ωB97M-V in C-PCM": 38.3}, {"member": "HF with H₃O⁺", "note": "Binding first. Its zero leaves out the coming together of HF and H₃O⁺ from a dilute bath, whose free energy is +21 kJ/mol by ωB97M-V at 1 mol/L, from three waters round each.", "ωB97M-V": 26.8, "PBE0-D3(BJ)": 37.4, "r²SCAN-D4": 33.5, "LC-ωPBE-D3(BJ)": 35.7, "ωB97M-V in C-PCM": 27.4}, {"member": "H₃PO₄", "note": "Binding first.", "ωB97M-V": 26.5, "PBE0-D3(BJ)": 35.6, "r²SCAN-D4": 30.9, "LC-ωPBE-D3(BJ)": 31.1, "ωB97M-V in C-PCM": 34.3}, {"member": "HCl", "note": "Binding first. Its zero leaves out the coming together of Cl⁻ and H₃O⁺ from a dilute bath, whose free energy is +22 kJ/mol by ωB97M-V at 1 mol/L, from three waters round each.", "ωB97M-V": 39.1, "PBE0-D3(BJ)": 45.0, "r²SCAN-D4": 40.9, "LC-ωPBE-D3(BJ)": 42.5, "ωB97M-V in C-PCM": 37.5}]}, {"quantity": "the path's highest free energy above the separate reactants at 25 °C, in kJ/mol", "methods_and_checks": ["Each cluster is a free molecule, whose name gives the bond that breaks after a dash, or as atoms 1 and 2 of its SMILES, and one step's rate isn't a film's etch rate. The functionals' values are def2-TZVPD single points by PySCF 2.15.1, in SMD water unless another continuum is named, on B3LYP-D4's structures, which a learned potential proposed, and with B3LYP-D4's vibrations. Any CCSD(T) is Psi4 1.11's DLPNO, with MP2's correction to the basis limit and ωB97M-V's solvation. The separate reactants are the cluster alone, and the etchant with its waters, each at 1 mol/L but for water, which is pure. Every method's barrier is along the path whose top is the lowest found by ωB97M-V, though it may start from a minimum beside that path, and every method's highest free energy is on that same path, which needn't be the lowest by the other methods. These calculations missed their check against measurements. ωB97M-V's barriers are 13 kJ/mol (17%) off on average for molecules in water, and order 49 of 53 clearly different pairs rightly, but its differences are about as far off as the measured ones are large. Against films' etch rates it's 27 kJ/mol (30%) off for Si, Ge and their compounds, and 44 (54%) too low for metals' oxides. It orders only 24 of 35 clear pairs of films rightly, and wrongly makes nitride faster than silica in dilute HF, and Ge slower than Si in H₂O₂.", "A metal starts with at most four neighbours here, fewer than it has in many solids, and so may react far more easily than its film. Its levels include its uptake of water, which is taken to be fast, so they aren't like for like with a nonmetal's. It can take up only the case's own few waters, which it shares with any second metal, so it may still have too few.", {"for": ["OH⁻", "H₃O⁺ (hydrolysis)"], "about": "Water's own path also runs in such a bath, so a barrier above water's doesn't mean that this etchant slows the step."}, {"for": ["HF with H₃O⁺", "HCl"], "about": "The etchant's parts start together, and the cost of bringing them together from a dilute bath is left out."}], "members": [{"member": "water", "ωB97M-V": -24.7, "PBE0-D3(BJ)": -7.0, "r²SCAN-D4": -26.8, "LC-ωPBE-D3(BJ)": -14.3, "ωB97M-V in C-PCM": -48.7}, {"member": "OH⁻", "ωB97M-V": -83.5, "PBE0-D3(BJ)": -73.0, "r²SCAN-D4": -84.7, "LC-ωPBE-D3(BJ)": -73.0, "ωB97M-V in C-PCM": -118.6}, {"member": "H₃O⁺ (hydrolysis)", "PBE0-D3(BJ)": -3.3, "r²SCAN-D4": -28.0, "LC-ωPBE-D3(BJ)": -18.9, "ωB97M-V in C-PCM": -66.0}, {"member": "HF", "ωB97M-V": -36.0, "PBE0-D3(BJ)": -16.9, "r²SCAN-D4": -32.9, "LC-ωPBE-D3(BJ)": -26.3, "ωB97M-V in C-PCM": -71.6}, {"member": "F⁻", "ωB97M-V": -53.4, "PBE0-D3(BJ)": -37.4, "r²SCAN-D4": -56.7, "LC-ωPBE-D3(BJ)": -40.7, "ωB97M-V in C-PCM": -87.3}, {"member": "HF₂⁻", "ωB97M-V": -46.5, "PBE0-D3(BJ)": -31.7, "r²SCAN-D4": -53.9, "LC-ωPBE-D3(BJ)": -33.6, "ωB97M-V in C-PCM": -93.2}, {"member": "HF with H₃O⁺", "ωB97M-V": -26.3, "PBE0-D3(BJ)": -2.0, "r²SCAN-D4": -18.0, "LC-ωPBE-D3(BJ)": -10.0, "ωB97M-V in C-PCM": -51.4}, {"member": "H₃PO₄", "ωB97M-V": -43.3, "PBE0-D3(BJ)": -28.5, "r²SCAN-D4": -43.5, "LC-ωPBE-D3(BJ)": -34.4, "ωB97M-V in C-PCM": -87.3}, {"member": "HCl", "ωB97M-V": -31.5, "PBE0-D3(BJ)": -11.0, "r²SCAN-D4": -25.2, "LC-ωPBE-D3(BJ)": -20.6, "ωB97M-V in C-PCM": -60.5}]}, {"quantity": "the free energy of the whole reaction with the neutral reagent, between separate molecules with no explicit water at 25 °C, in kJ/mol", "methods_and_checks": ["Each cluster is a free molecule, whose name gives the bond that breaks after a dash, or as atoms 1 and 2 of its SMILES, and one step's rate isn't a film's etch rate. The functionals' values are def2-TZVPD single points by PySCF 2.15.1, in SMD water unless another continuum is named, on B3LYP-D4's structures, which a learned potential proposed, and with B3LYP-D4's vibrations. Any CCSD(T) is Psi4 1.11's DLPNO, with MP2's correction to the basis limit and ωB97M-V's solvation. The separate reactants are the cluster alone, and the etchant with its waters, each at 1 mol/L but for water, which is pure.", "Against eight measured equilibria, ωB97M-V's net reactions are 28 kJ/mol (109%) too favourable for the four in which HF replaces a borate's OH, and 6 (47%) off on average for the rest.", {"for": ["HF"], "about": "Against the NBS tables (Wagman et al., J. Phys. Chem. Ref. Data 11, Suppl. 2, 1982), ωB97M-V in SMD hydrates a lone HF 14 kJ/mol (43%) too weakly, and a water 4 kJ/mol (16%) too strongly, which by itself makes the side with HF too high."}], "members": [{"member": "water", "ωB97M-V": 2.9, "PBE0-D3(BJ)": 3.8, "r²SCAN-D4": 1.5, "LC-ωPBE-D3(BJ)": 4.9, "CCSD(T)": 6.6, "ωB97M-V in C-PCM": 1.3}, {"member": "HF", "ωB97M-V": -38.8, "PBE0-D3(BJ)": -36.8, "r²SCAN-D4": -42.7, "LC-ωPBE-D3(BJ)": -39.8, "CCSD(T)": -34.6, "ωB97M-V in C-PCM": -31.5}, {"member": "H₃PO₄", "ωB97M-V": -4.8, "PBE0-D3(BJ)": -5.0, "r²SCAN-D4": -4.1, "LC-ωPBE-D3(BJ)": -6.7, "CCSD(T)": -5.3, "ωB97M-V in C-PCM": 5.6}, {"member": "HCl", "ωB97M-V": -9.7, "PBE0-D3(BJ)": -13.6, "r²SCAN-D4": -14.7, "LC-ωPBE-D3(BJ)": -5.7, "CCSD(T)": -10.6, "ωB97M-V in C-PCM": -8.9}, {"member": "H₂O₂, keeping its O–O bond", "ωB97M-V": 1.5, "PBE0-D3(BJ)": 4.2, "r²SCAN-D4": -6.3, "LC-ωPBE-D3(BJ)": 7.4, "CCSD(T)": -1.6, "ωB97M-V in C-PCM": -0.7}], "agreement": {"margin": 4.0, "all methods": {"on_each_member's_sign": {"agree": 2, "disagree": 2, "too_close_to_tell": 1}, "on_each_pair's_order": {"agree": 6, "disagree": 2, "too_close_to_tell": 2}}, "PBE0-D3(BJ) against ωB97M-V": {"on_each_member's_sign": {"agree": 3, "disagree": 0, "too_close_to_tell": 2}, "on_each_pair's_order": {"agree": 9, "disagree": 0, "too_close_to_tell": 1}, "mean_difference": 0.3, "mean_absolute_difference_as_percent_of_the_mean_size": 16.8, "mean_absolute_difference_in_changes_between_members_as_percent_of_their_mean_size": 16.3}, "r²SCAN-D4 against ωB97M-V": {"on_each_member's_sign": {"agree": 3, "disagree": 0, "too_close_to_tell": 2}, "on_each_pair's_order": {"agree": 8, "disagree": 0, "too_close_to_tell": 2}, "mean_difference": -3.48, "mean_absolute_difference_as_percent_of_the_mean_size": 32.6, "mean_absolute_difference_in_changes_between_members_as_percent_of_their_mean_size": 21.8}, "LC-ωPBE-D3(BJ) against ωB97M-V": {"on_each_member's_sign": {"agree": 3, "disagree": 0, "too_close_to_tell": 2}, "on_each_pair's_order": {"agree": 8, "disagree": 0, "too_close_to_tell": 2}, "mean_difference": 1.8, "mean_absolute_difference_as_percent_of_the_mean_size": 25.6, "mean_absolute_difference_in_changes_between_members_as_percent_of_their_mean_size": 21.8}, "CCSD(T) against ωB97M-V": {"on_each_member's_sign": {"agree": 3, "disagree": 0, "too_close_to_tell": 2}, "on_each_pair's_order": {"agree": 8, "disagree": 0, "too_close_to_tell": 2}, "mean_difference": 0.68, "mean_absolute_difference_as_percent_of_the_mean_size": 21.5, "mean_absolute_difference_in_changes_between_members_as_percent_of_their_mean_size": 20.3}, "ωB97M-V in C-PCM against ωB97M-V": {"on_each_member's_sign": {"agree": 2, "disagree": 1, "too_close_to_tell": 2}, "on_each_pair's_order": {"agree": 7, "disagree": 2, "too_close_to_tell": 1}, "mean_difference": 2.94, "mean_absolute_difference_as_percent_of_the_mean_size": 38.6, "mean_absolute_difference_in_changes_between_members_as_percent_of_their_mean_size": 36.0}}}]}